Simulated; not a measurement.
{"formula": "Ca4MgTe5", "space_group": "R-3m", "property": "surface energy and band edges", "of": {"face": "(1 0 -1 4)", "termination": "Te (out of CaTe), with Ca (out of CaTe) at 0.72 Å, Te (out of CaTe) at 1.45 Å, Ca (out of CaTe) at 2.17 Å and MgTe at 2.90 Å beneath it as cut"}, "method": {"name": "r²SCAN+rVV10 on a slab, with HSE06 for the band edges that are marked so", "program": "dft", "known_error": "In our tests on ten faces, ionisation energies were on average 0.4 eV off in HSE06 and 0.8 in r²SCAN, and up to 1.1 and 1.7 too low (MgO), and seven faces' affinities 0.3 and 0.4 eV off on average, and up to 0.9 and 1.2; the surface energy is untested."}, "notes": ["The band edges are the crystal's own, and leave out the face's states in the gap.", "The cut isn't flat, but goes round some atoms.", "The cut breaks 9.6 Ca–Te (3.16 to 3.17 Å) and 4.8 Mg–Te (3.03 Å) bonds per nm², for the two new faces together.", "The slab is bare and stoichiometric. A learned potential (PET-OMat) chose its cut and starting positions, from which r²SCAN+rVV10 relaxed it, with its middle held. A reconstruction may have been missed.", "The remaining notes are on the crystal's structure and ground state.", "The gap in r²SCAN+rVV10 is typically 20 to 30% too narrow, by our tests.", "With spin–orbit coupling a gap in r²SCAN+rVV10 is usually too narrow, so it needn't be nearer the real one than the gap without."], "structure": {"cell": {"a": 4.426, "c": 54.367}, "sites": [["Ca", "6c", 0, 0, 0.2008], ["Ca", "6c", 0, 0, 0.3978], ["Mg", "3a", 0, 0, 0], ["Te", "3b", 0, 0, 0.5], ["Te", "6c", 0, 0, 0.0985], ["Te", "6c", 0, 0, 0.3036]], "relaxed_in": "r²SCAN+rVV10", "starting_structure": "a calculated one from the Alexandria database", "slab": {"atoms": 50, "thickness_A": 18.4, "surface_cell": {"a": 4.43, "b": 18.83, "gamma": 90.0}}}, "values": {"surface_energy_J_per_m2": 0.63, "ionisation_energy_eV": 5.59, "electron_affinity_eV": 3.68, "ionisation_energy_hse06_eV": 5.77, "electron_affinity_hse06_eV": 3.46, "gap_at_face_eV": 0.91, "filled_surface_states_above_valence_top_eV": 1.0, "tensile_surface_stress_averaged_over_directions_N_per_m": 0.0, "outer_atoms_move_out_from_slab_middle_A": {"Te": -0.55}}, "ground_state": {"method": "r²SCAN+rVV10", "program": "dft", "energy_above_hull_meV_per_atom": 18, "magnetic_order": "none"}, "notes_on_the_results": {"notes": ["The values leave out spin–orbit coupling, which takes the crystal's gap from 1.91 to 1.65 eV, and can move both band edges."]}, "run_times": {"this_property": ["The learned potential PET-OMat, first guess at the structure, which DFT may not use (10 atoms): 16 s on 4 vCPUs (AMD EPYC).", "The learned potential PET-OMat, screening and relaxations of candidate slabs, 3 runs (at most 128 atoms): from 23 s (1 face) to 5.5 min (14 faces) on 16 vCPUs, summing to 7.0 min.", "r²SCAN+rVV10 relaxation in a fixed cell, 6 runs (cell with vacuum): from 11 s (20 atoms, 12 k-points, 5 steps) to 36 s (60 atoms, 4 k-points, 5 steps) on 16 vCPUs, summing to 2.5 min.", "r²SCAN+rVV10 single point, 8 runs: from 11 s (20 atoms, 15 k-points, cell with vacuum) to 43 s (30 atoms, 10 k-points, cell with vacuum) on 16 vCPUs, summing to 3.1 min.", "r²SCAN+rVV10 single point, 4 runs: from 11 s (10 atoms, 40 k-points) to 59 s (30 atoms, 3 k-points, cell with vacuum) on 4 vCPUs (Intel Xeon), summing to 2.2 min.", "r²SCAN+rVV10 single point with band energies, 3 runs (cell with vacuum): from 68 s (40 atoms, 15 k-points, bands at 26 k-points) to 90 s (60 atoms, 5 k-points, bands at 15 k-points) on 16 vCPUs, summing to 4.1 min.", "r²SCAN+rVV10 single point with band energies (10 atoms, 25 k-points, bands at 1 k-point): 11 s on 4 vCPUs (Intel Xeon).", "HSE06 single point with band energies (10 atoms, 25 k-points, bands at 1 k-point): 8 s on 16 vCPUs (AMD EPYC).", "HSE06 single point, 3 runs (cell with vacuum): from 50 s (30 atoms, 3 k-points) to 55 s (40 atoms, 3 k-points) on 16 vCPUs, summing to 2.6 min.", "Together these used 5.4 vCPU-hours.", "These runs were for 3 cuts of its faces together."]}}